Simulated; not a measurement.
{"formula": "RuRh5", "space_group": "P4/mmm", "property": "Mössbauer parameters", "of": {"nucleus": "99Ru"}, "method": {"name": "r²SCAN", "program": "dft", "known_error": "In our tests its isomer shifts missed 11 measured ones by 0.06 mm/s on average, of a range of 1.9."}, "notes": ["The parameters are for atoms at rest. Velocities are for the γ ray of 89.4 keV. The coupling is eQVzz, for the excited level's tabulated quadrupole moment Q of +231 mb (Stone, IAEA, INDC(NDS)-0833, 2021).", "The isomer shift is against Ru metal, from the density at the nucleus by a straight line that is fitted to the measured shifts of 11 sites. Four of those are complex ions, which we calculated in salts of our own choice. We haven't compared this nucleus's calculated couplings with measured ones."], "caution": "Some of these results are doubtful; see the notes after them.", "values": {"sites": {"Ru": {"isomer_shift_mm_per_s": -0.02, "quadrupole_coupling_mm_per_s": -0.07, "Vzz_1e21_V_per_m2": -0.94, "asymmetry": 0, "Vzz_axis": "along c"}}}, "structure": {"cell": {"a": 2.681, "c": 11.417}, "sites": [["Ru", "1a", 0, 0, 0], ["Rh", "1d", 0.5, 0.5, 0.5], ["Rh", "2g", 0, 0, 0.3344], ["Rh", "2h", 0.5, 0.5, 0.1636]], "relaxed_in": "r²SCAN", "starting_structure": "a calculated one from the Alexandria database"}, "ground_state": {"method": "r²SCAN", "program": "dft", "energy_above_hull_meV_per_atom": 10, "magnetic_order": "none"}, "notes_on_the_results": {"notes": ["At Ru, a coarser mesh of k-points changes the quadrupole coupling by 0.01 mm/s.", "By Löwdin's projections, Ru's d orbitals hold 7.16 electrons, and dxy + dx²−y² − (dxz + dyz)/2 − dz² is −0.01, with z along the axis of Vzz. These counts move charge from anions to cations, so they compare only between sites with like neighbours, and to about 0.03 electron. A positive imbalance makes Vzz more positive, but uneven p orbitals, which aren't counted, often outweigh it."]}, "run_times": {"this_property": ["r²SCAN single point with electric field gradients (6 atoms, 4,500 k-points): 15 s on 16 vCPUs (AMD EPYC).", "r²SCAN single point with electric field gradients (6 atoms, 2,312 k-points): 26 s on 4 vCPUs (Intel Xeon).", "r²SCAN single point (6 atoms, 972 k-points): 16 s on 4 vCPUs (AMD EPYC).", "Together these used 6.8 vCPU-minutes."]}}